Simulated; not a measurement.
{"formula": "K3NaSn3Se8", "space_group": "P4/nbm", "property": "relaxed structure and ground state", "method": {"name": "MS2", "program": "VASP 6.6.1", "in_general": "The crystal is relaxed with density functional theory in VASP, a plane-wave PAW code, using MS2, a meta-GGA functional, with spin. DFT starts from a learned potential's guess (PET-MAD or PET-OMat) where that lies near the starting structure, and from the starting structure too where the guess goes far. A few collinear magnetic orders are tried wherever a moment survives, and the relaxation keeps the starting symmetry unless such an order lowers it. All this is at 0 K, for perfectly ordered crystals, without zero-point energy, spin–orbit coupling, a Hubbard U or long-range dispersion forces. VASP gives the energies, forces and stresses, and our own optimiser moves the atoms and the cell, with the stress corrected for the finite cutoff. In our tests, runs on one structure settled in states up to 0.17 eV per atom apart, and volumes were up to 8% too small."}, "structure": {"origin_choice": 2, "cell": {"a": 8.198, "c": 13.762}, "sites": [["K", "2a", 0.25, 0.25, 0], ["K", "4g", 0.25, 0.25, 0.2756], ["Na", "2c", 0.75, 0.25, 0], ["Sn", "2d", 0.75, 0.25, 0.5], ["Sn", "4h", 0.75, 0.25, 0.2449], ["Se", "8m", 0.0688, 0.9312, 0.146], ["Se", "8m", 0.0861, 0.9139, 0.6234]], "relaxed_in": "MS2", "starting_structure": "a measured one from the Crystallography Open Database", "before_relaxation": {"space_group": "P4/nbm", "origin_choice": 2, "cell": {"a": 8.121, "c": 13.672}, "sites": [["K", "2a", 0.25, 0.25, 0], ["K", "4g", 0.25, 0.25, 0.2773], ["Na", "2c", 0.75, 0.25, 0], ["Sn", "2d", 0.75, 0.25, 0.5], ["Sn", "4h", 0.75, 0.25, 0.2458], ["Se", "8m", 0.0689, 0.9311, 0.1473], ["Se", "8m", 0.0858, 0.9142, 0.622]]}}, "values": {"volume_Å3_per_atom": 30.83, "density_g_per_cm3": 4.05, "formation_energy_eV_per_atom": -0.842, "band_gap_eV": 1.93, "least_direct_gap_eV": 1.95, "magnetic_order": "none"}, "measured": ["Measured at an unlisted temperature: a = 8.121 Å and c = 13.672 Å (Chen et al., Acta Crystallographica C, 2000; COD 2011406). The relaxed volume is 2.6% larger. In the measured cell, the relaxed fractional coordinates put every atom within 0.03 Å of its measured place."], "notes_on_the_results": {"notes": ["Relaxed K₃NaSn₃Se₈: space group P4/nbm, 30 atoms in the primitive cell, 30.83 Å³ per atom, 4.05 g/cm³", "Neighbours: K1 has 8 Se at 3.62 Å. K2 has 8 Se (4 at 3.37 and 4 at 3.50 Å). Na has 4 Se at 2.91 Å [NaSe₄ tetrahedron, angles 93 to 119°]. Sn1 and Sn2 have 4 Se at 2.50 to 2.63 Å [SnSe₄ tetrahedron, angles 93 to 116°]. Se1 has 1 Sn at 2.50 Å, 1 Na at 2.91 Å and 4 K (2 at 3.50 and 2 at 3.62 Å). Se2 has 2 Sn at 2.55 and 2.63 Å (85° apart) and 2 K at 3.37 Å. The shortest Na–Sn distance is 3.37 Å, Sn–Sn 3.51 Å and K–K 3.79 Å.", "Formation energy: −0.842 eV per atom, from bcc K (space group Im-3m), bcc Na (space group Im-3m), white Sn (space group I4_1/amd; MS2 puts this form 43 meV per atom lower than grey Sn) and trigonal Se (space group P3_121).", "Magnetism: no moments survive from a start with parallel spins.", "Band gap (MS2): 1.93 eV, indirect, from a point near k = (0.13, 0.13, 0) to Γ. At their nearest, the two edges' k-points lie 0.14 Å⁻¹ apart. The least direct gap is 1.95 eV, at Γ. Here k is in the reciprocal axes of the conventional cell."]}, "run_times": {"this_calculation": ["The learned potential PET-MAD, first guess at the structure, which DFT may not use (30 atoms): 18 s on 4 vCPUs (AMD EPYC).", "VASP, MS2 single point, 2 runs (30 atoms): 9.5 min (36 k-points) and 11 min (8 k-points, spin-polarised, light settings) on 16 vCPUs (AMD EPYC).", "The learned potential PET-OMat, finite-difference Hessian to precondition DFT's relaxation (30 atoms): 10 s on 4 vCPUs (AMD EPYC).", "VASP, MS2 relaxation (30 atoms, 8 k-points, 3 steps): 19 min on 16 vCPUs (AMD EPYC).", "VASP, MS2 single point with band energies (30 atoms, 18 k-points, bands at 82 k-points): 3.3 h on 16 vCPUs (AMD EPYC).", "Together these used 64 vCPU-hours."]}}